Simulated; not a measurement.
{"formula": "KCeGeSe4", "space_group": "P2_1", "property": "a calculation that gave no result", "of": {"calculation": "a core-hole calculation", "settings": {"element": "Ge", "functional": "hse06"}}, "method": {"name": "a core-hole calculation in HSE06, for the crystal as relaxed in r²SCAN+rVV10", "program": "dft"}, "notes": ["The remaining notes are on the crystal's structure and ground state.", "r²SCAN leaves the 4f electron of trivalent Ce at the Fermi level, which can make an insulator a metal. A partly filled 4f shell has several states in r²SCAN, and a calculation can end in one that is up to 0.1 eV per atom above the lowest.", "r²SCAN+rVV10 can choose the wrong magnetic order, or give one to a crystal that really has none."], "caution": "The crystal's structure or ground state is in some doubt; see the notes after the results.", "structure": {"cell": {"a": 6.866, "b": 7.031, "c": 8.885, "beta": 107.93}, "sites": [["K", "2a", 0.2461, 0, 0.4381], ["Ce", "2a", 0.2659, 0.0106, 0.9431], ["Ge", "2a", 0.2838, 0.4752, 0.1841], ["Se", "2a", 0.0779, 0.4228, 0.9208], ["Se", "2a", 0.0865, 0.4723, 0.3549], ["Se", "2a", 0.4678, 0.732, 0.7656], ["Se", "2a", 0.4886, 0.75, 0.22]], "relaxed_in": "r²SCAN+rVV10", "starting_structure": "a calculated one from the Materials Project"}, "ground_state": {"method": "r²SCAN+rVV10", "program": "dft", "energy_above_hull_meV_per_atom": 0, "magnetic_order": "ferromagnetic", "kind_of_order_is_decided_in_this_method": false}, "notes_on_the_results": {"notes": ["The electrons did not reach self-consistency.", "The remaining notes are on the crystal's structure and ground state.", "The magnetic order is undecided, since the lowest states are too close to rank with confidence.", "Beside the open 4f shell of trivalent Ce, the gap in r²SCAN+rVV10 usually opens at the 4f levels, and one of this size was typically a third of HSE06's in our tests."]}, "run_times": {"this_calculation": ["HSE06 single point, with its SCF unconverged, 2 runs (14 atoms, 36 k-points, spin-polarised): 3.0 to 4.9 min each on 16 vCPUs (AMD EPYC)."]}}